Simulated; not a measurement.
{"material": "amorphous SiO₂/largely crystalline HfO₂ with an oxide layer of 50% U and 50% Zr", "family": "dipole layers between amorphous silica and largely crystalline hafnia", "design": {"dopant": "U", "codopant": "Zr", "share": 50}, "added_cations_1e14_per_cm2": {"U": 3.63, "Zr": 3.63}, "method": "Learned potentials made this structure. NEP89 quenched the two films, and PET-MAD relaxed them, and then, with every mass set to 25 u, melted the middle of the stack at 5000 K, held it at 3200 K for 4.5 ps, cooled it to 1400 K in 9 ps and then to 100 K, and relaxed it. r²SCAN at 500 eV (PAW, Γ point, dipole correction) then relaxed it for up to 12 steps, towards 0.12 eV/Å. Atoms tagged 0 stayed where the potentials put them, and those tagged 2 moved as one body. The undoped stacks' and crystalline oxides' values were calculated beforehand in the DFT code, with the same PAW files. A threshold shift is the vacuum step of a blank, which is the same stack with a layer of HfO₂, less this stack's.", "check_against_measurements": "This method missed its check: for six elements, differences between mean shifts were 0.32 V off, where 0.25 was allowed and predicting no change gives 0.44. That supports a large change's direction, and not its size. The other quantities are unchecked. No measured shift was compared for U. No measured shift was compared for Zr.", "limits": "There is no silicon channel, gate metal or fixed charge, and the layer was put at the interface by hand. The potentials have no explicit long-range electrostatics. PET-MAD's energies favour large dipoles more than r²SCAN's do, so it probably exaggerates differences between layers. The slab's free faces can set its gap. The melt's height is fixed by an assumed volume for each oxide, which the added thickness mostly repeats.", "note": "This is one small glass. Its step scatters from glass to glass by 0.6 to 1.2 V, depending on the layer, so only the mean of many is a prediction. A state's shares are as the DFT code divides it among the atoms, and another division would give other shares.", "zero_of_the_shifts": "The blank only adds HfO₂ to HfO₂, which should shift nothing, yet its vacuum step lies 0.26 ± 0.05 V from that of the stack with no layer, for an unknown cause. So the zero of these shifts is unsure by about that much, and those from the blank were mostly more negative than the measured ones. This layer's mean shift is negative from the blank and positive from the stack with no layer, so the calculation doesn't show which way it moves a threshold.", "threshold_shift_of_all_cells_V": {"mean": -0.184, "standard_error": 0.067, "cells": 123, "mean_from_the_stack_with_no_layer": 0.084}, "r2SCAN": {"vacuum_step_hafnia_less_silica_eV": -1.662, "slab_gap_eV": 1.174, "highest_filled_state_shares": {"O": 0.95, "Si": 0.03, "Hf": 0.0, "U": 0.0, "Zr": 0.01}, "lowest_empty_state_shares": {"O": 0.12, "Si": 0.0, "Hf": 0.01, "U": 0.87, "Zr": 0.0}, "threshold_shift_V": 0.914, "largest_force_left_eV_per_angstrom": 0.208, "dopants": {"U": {"effective_coordination_number": 4.63, "oxygen_bond_angstrom": 2.039, "share_of_its_oxygens_on_Si": 0.05, "share_of_its_oxygens_on_Hf": 0.75}, "Zr": {"effective_coordination_number": 4.82, "oxygen_bond_angstrom": 2.051, "share_of_its_oxygens_on_Si": 0.47, "share_of_its_oxygens_on_Hf": 0.41}}, "Si_O_Si_bridges": 41, "oxygens_on_one_Si": 14, "O_O_bonds": 0}, "structure_from_the_learned_potentials": {"cell_angstrom": [10.5, 10.5, 30.0], "elements": "O Si Si O Si Si O O O O O O O O Si Si O Si O O Si O Si O O O O O O O O O Si Si Si Si O Si O O O O O O O O O Si Si Si O O Si O Si Si Si O O Si O Si O O O O O O O O Si O O O O Hf O Hf Hf O O Hf O O Hf O O O O O O O O O Hf O O O O Hf Hf O Hf Hf Hf O O Hf O Hf O O Hf Hf Hf O Hf O Hf Hf O Hf O O O O O O O O O O O O Hf O O Hf O O Hf Hf O O O O O O O U O O O O O O Zr U O O O O O Zr O O O U O Zr U Zr", "tags": "0011110101001001111010101000011110000011100111111000010001011110000010012121122121112112222211121212122112222122222112121111111221211112222112121111111111111111111111111111", "positions_angstrom": [[3.792, 8.636, 7.766], [7.759, 6.128, 6.033], [9.772, 1.189, 9.602], [5.245, 9.504, 12.291], [10.359, 8.795, 8.968], [1.6, 10.036, 10.856], [2.529, 9.743, 5.837], [4.036, 5.159, 9.93], [0.84, 8.974, 7.64], [9.575, 7.388, 9.067], [9.82, 1.981, 8.169], [0.315, 0.647, 6.149], [0.898, 8.737, 10.214], [5.934, 2.507, 5.743], [5.158, 8.145, 8.507], [6.215, 3.675, 11.504], [7.018, 2.843, 12.611], [3.16, 1.208, 9.21], [4.954, 3.932, 18.172], [5.305, 6.587, 8.125], [0.442, 1.877, 14.006], [7.894, 6.068, 7.644], [3.817, 5.103, 11.534], [7.062, 10.428, 5.697], [6.741, 5.206, 11.379], [6.581, 5.103, 5.585], [7.075, 1.338, 7.895], [5.059, 8.904, 5.46], [7.426, 7.683, 5.624], [5.12, 8.401, 10.062], [1.939, 9.497, 12.37], [6.164, 2.78, 10.113], [9.411, 3.829, 10.852], [0.003, 4.905, 6.172], [1.467, 10.311, 6.922], [2.9, 5.617, 5.966], [6.392, 8.9, 7.765], [5.436, 4.038, 6.05], [2.332, 4.561, 11.862], [4.051, 6.56, 12.159], [8.915, 2.224, 10.557], [0.161, 3.307, 6.019], [8.515, 2.015, 5.846], [4.713, 3.88, 12.094], [6.588, 5.827, 16.35], [0.568, 0.249, 14.35], [2.767, 2.443, 10.223], [6.024, 6.997, 15.308], [6.116, 1.42, 9.223], [7.073, 1.446, 6.276], [10.377, 5.223, 7.771], [4.625, 1.343, 8.474], [3.629, 8.592, 6.13], [8.771, 4.781, 9.694], [6.535, 8.962, 6.126], [9.963, 1.967, 6.549], [4.356, 5.309, 8.39], [0.594, 0.797, 10.559], [9.2, 5.596, 5.451], [1.751, 3.138, 11.342], [3.041, 10.412, 10.215], [6.19, 9.235, 11.005], [9.392, 10.121, 9.158], [1.372, 5.433, 5.498], [4.016, 4.548, 5.379], [2.956, 5.472, 7.592], [5.168, 4.098, 7.666], [2.117, 0.875, 7.995], [4.206, 8.717, 14.614], [3.246, 7.139, 5.558], [9.157, 5.873, 8.624], [1.372, 2.289, 12.714], [4.354, 7.452, 24.621], [2.903, 4.499, 15.877], [0.856, 10.266, 24.576], [1.443, 3.698, 17.17], [3.542, 1.012, 20.021], [0.856, 3.646, 23.086], [4.356, 8.898, 23.099], [1.977, 7.099, 20.039], [6.108, 5.061, 22.604], [2.772, 5.259, 20.434], [1.988, 9.517, 18.5], [1.987, 7.295, 13.824], [4.355, 3.645, 23.088], [7.787, 8.964, 20.997], [7.942, 4.619, 18.465], [6.108, 10.311, 22.614], [0.855, 5.012, 24.561], [7.854, 10.265, 24.576], [7.858, 5.013, 24.561], [2.606, 5.06, 22.605], [4.351, 8.812, 20.951], [7.901, 0.26, 17.338], [9.734, 4.457, 20.082], [7.853, 2.208, 24.617], [4.37, 3.77, 20.878], [7.853, 7.452, 24.62], [8.245, 3.001, 16.347], [6.105, 6.308, 24.191], [7.9, 8.808, 17.525], [4.354, 2.206, 24.619], [0.856, 8.9, 23.101], [7.468, 2.327, 14.414], [5.249, 10.149, 15.549], [2.606, 2.531, 22.804], [9.606, 7.785, 22.81], [7.856, 8.899, 23.1], [9.604, 10.312, 22.62], [6.084, 7.829, 20.462], [6.105, 7.785, 22.808], [2.605, 10.312, 22.617], [9.605, 6.306, 24.191], [9.604, 1.064, 24.2], [2.605, 6.307, 24.191], [6.517, 2.246, 19.112], [9.447, 10.008, 20.514], [0.856, 2.208, 24.616], [8.294, 1.983, 18.182], [6.105, 1.06, 24.198], [3.16, 0.315, 15.456], [4.529, 1.862, 18.563], [2.611, 7.155, 17.469], [9.599, 8.892, 18.796], [7.243, 6.167, 20.387], [1.015, 2.463, 15.445], [10.166, 3.445, 18.318], [9.605, 2.533, 22.806], [4.36, 10.264, 24.573], [4.988, 0.416, 17.36], [4.357, 5.011, 24.562], [6.421, 8.422, 18.681], [4.739, 6.158, 20.112], [8.924, 7.206, 16.879], [2.724, 9.815, 20.395], [9.606, 5.06, 22.604], [6.104, 2.532, 22.805], [7.854, 3.647, 23.087], [2.606, 7.786, 22.809], [8.908, 5.222, 14.857], [3.698, 8.37, 12.787], [2.605, 1.062, 24.199], [0.96, 4.095, 20.945], [0.856, 7.452, 24.62], [6.468, 0.145, 10.197], [2.316, 4.58, 18.7], [6.622, 0.579, 14.591], [9.207, 4.768, 12.142], [0.655, 5.57, 16.547], [6.168, 4.522, 20.077], [2.689, 2.082, 17.538], [10.143, 6.173, 19.191], [6.676, 6.833, 13.87], [0.469, 3.584, 10.49], [7.96, 3.722, 20.926], [0.09, 0.73, 17.37], [4.914, 4.485, 16.249], [1.622, 0.37, 16.493], [9.392, 2.154, 13.845], [0.81, 9.376, 20.97], [9.224, 1.274, 19.819], [9.534, 7.766, 13.22], [6.419, 8.456, 15.985], [0.516, 8.685, 13.922], [7.406, 8.218, 11.335], [0.921, 8.56, 16.003], [4.484, 6.4, 15.403], [0.881, 7.6, 18.35], [5.748, 3.173, 15.205], [7.97, 6.511, 12.373], [8.728, 5.127, 16.658], [2.339, 6.464, 15.608]]}, "structure_after_r2SCAN": {"cell_angstrom": [10.5, 10.5, 30.0], "elements": "O Si Si O Si Si O O O O O O O O Si Si O Si O O Si O Si O O O O O O O O O Si Si Si Si O Si O O O O O O O O O Si Si Si O O Si O Si Si Si O O Si O Si O O O O O O O O Si O O O O Hf O Hf Hf O O Hf O O Hf O O O O O O O O O Hf O O O O Hf Hf O Hf Hf Hf O O Hf O Hf O O Hf Hf Hf O Hf O Hf Hf O Hf O O O O O O O O O O O O Hf O O Hf O O Hf Hf O O O O O O O U O O O O O O Zr U O O O O O Zr O O O U O Zr U Zr", "tags": "0011110101001001111010101000011110000011100111111000010001011110000010012121122121112112222211121212122112222122222112121111111221211112222112121111111111111111111111111111", "positions_angstrom": [[3.792, 8.636, 7.766], [7.759, 6.128, 6.033], [9.787, 1.16, 9.577], [5.378, 9.424, 12.387], [10.361, 8.784, 8.955], [1.618, 10.017, 10.809], [2.529, 9.743, 5.837], [4.058, 5.101, 9.924], [0.84, 8.974, 7.64], [9.568, 7.381, 9.097], [9.82, 1.981, 8.169], [0.315, 0.647, 6.149], [0.921, 8.711, 10.183], [5.934, 2.507, 5.743], [5.158, 8.145, 8.507], [6.323, 3.637, 11.489], [7.151, 2.848, 12.616], [3.177, 1.186, 9.185], [5.514, 3.768, 17.958], [5.305, 6.587, 8.125], [0.684, 1.746, 13.918], [7.894, 6.068, 7.644], [3.916, 5.004, 11.523], [7.062, 10.428, 5.697], [6.812, 5.158, 11.265], [6.581, 5.103, 5.585], [7.075, 1.338, 7.895], [5.059, 8.904, 5.46], [7.426, 7.683, 5.624], [5.083, 8.428, 10.088], [1.988, 9.466, 12.305], [6.222, 2.756, 10.105], [9.512, 3.77, 10.831], [0.003, 4.905, 6.172], [1.467, 10.311, 6.922], [2.9, 5.617, 5.966], [6.392, 8.9, 7.765], [5.436, 4.038, 6.05], [2.429, 4.496, 11.879], [4.212, 6.457, 12.138], [8.964, 2.208, 10.542], [0.161, 3.307, 6.019], [8.515, 2.015, 5.846], [4.824, 3.808, 12.108], [7.088, 5.491, 16.034], [0.809, 0.139, 14.344], [2.845, 2.432, 10.177], [6.558, 6.719, 15.07], [6.114, 1.417, 9.208], [7.073, 1.446, 6.276], [10.377, 5.223, 7.771], [4.625, 1.343, 8.474], [3.629, 8.592, 6.13], [8.852, 4.819, 9.75], [6.535, 8.962, 6.126], [9.963, 1.967, 6.549], [4.356, 5.309, 8.39], [0.62, 0.771, 10.51], [9.2, 5.596, 5.451], [1.856, 3.09, 11.309], [3.068, 10.386, 10.191], [6.238, 9.234, 10.991], [9.39, 10.102, 9.146], [1.372, 5.433, 5.498], [4.016, 4.548, 5.379], [2.956, 5.472, 7.592], [5.168, 4.098, 7.666], [2.117, 0.875, 7.995], [4.155, 8.344, 14.466], [3.246, 7.139, 5.558], [9.157, 5.873, 8.624], [1.59, 2.137, 12.617], [4.955, 7.224, 24.294], [3.306, 4.482, 15.543], [1.458, 10.038, 24.25], [1.978, 3.65, 16.876], [4.213, 0.742, 19.573], [1.457, 3.419, 22.76], [4.958, 8.67, 22.772], [2.676, 6.986, 19.683], [6.709, 4.834, 22.278], [3.364, 5.106, 20.139], [2.52, 9.396, 18.174], [2.055, 7.158, 13.53], [4.956, 3.418, 22.762], [8.398, 8.744, 20.678], [8.428, 4.64, 18.253], [6.709, 10.084, 22.288], [1.456, 4.784, 24.234], [8.454, 10.038, 24.249], [8.459, 4.785, 24.235], [3.207, 4.832, 22.279], [4.955, 8.595, 20.629], [8.526, 0.11, 16.857], [10.276, 4.385, 19.862], [8.454, 1.98, 24.29], [4.954, 3.61, 20.59], [8.454, 7.225, 24.293], [8.64, 2.898, 16.124], [6.706, 6.08, 23.864], [8.437, 8.671, 17.142], [4.955, 1.978, 24.293], [1.457, 8.672, 22.775], [7.744, 2.084, 14.29], [5.549, 9.839, 15.076], [3.207, 2.304, 22.477], [10.207, 7.557, 22.483], [8.457, 8.671, 22.773], [10.205, 10.084, 22.293], [6.708, 7.692, 20.148], [6.706, 7.557, 22.482], [3.206, 10.085, 22.29], [10.206, 6.079, 23.865], [10.205, 0.837, 23.874], [3.206, 6.08, 23.864], [7.109, 1.967, 18.668], [10.055, 9.752, 20.16], [1.457, 1.98, 24.289], [8.926, 1.734, 17.853], [6.706, 0.833, 23.871], [3.527, 0.204, 15.08], [5.164, 1.6, 18.108], [3.292, 7.106, 17.136], [10.123, 8.713, 18.388], [7.854, 6.01, 20.218], [1.329, 2.394, 15.288], [10.658, 3.414, 18.027], [10.206, 2.305, 22.479], [4.961, 10.036, 24.246], [5.451, 0.102, 16.884], [4.958, 4.784, 24.235], [7.014, 8.228, 18.352], [5.367, 5.976, 19.763], [9.308, 7.068, 16.381], [3.329, 9.583, 20.062], [10.207, 4.832, 22.277], [6.705, 2.305, 22.478], [8.455, 3.419, 22.76], [3.207, 7.558, 22.482], [9.749, 4.919, 14.737], [3.736, 8.275, 12.552], [3.206, 0.835, 23.872], [1.538, 3.954, 20.611], [1.457, 7.224, 24.294], [6.439, 0.156, 10.208], [2.918, 4.483, 18.399], [7.021, 0.28, 14.273], [9.331, 4.684, 12.134], [1.242, 5.678, 16.494], [6.753, 4.392, 19.799], [3.265, 2.033, 17.16], [10.72, 6.118, 19.004], [7.201, 6.611, 13.642], [0.565, 3.539, 10.471], [8.525, 3.482, 20.593], [0.648, 0.714, 17.254], [5.294, 4.262, 16.04], [2.119, 0.266, 16.3], [9.642, 1.993, 13.673], [1.414, 9.15, 20.638], [9.744, 1.024, 19.544], [9.699, 7.734, 12.975], [6.759, 8.23, 15.666], [0.652, 8.563, 13.818], [7.474, 8.231, 11.151], [1.379, 8.451, 15.853], [5.03, 6.147, 15.068], [1.511, 7.38, 17.98], [6.017, 2.711, 15.275], [8.214, 6.46, 12.002], [9.267, 4.965, 16.448], [2.983, 6.542, 15.222]]}, "run_times": ["melt and quench of 2 cells with the learned potential PET-MAD, 64 runs (172 atoms): 4,223 to 6,069 s each on 4 vCPUs (AMD EPYC).", "r²SCAN relaxation, 127 runs (172 atoms): 439 to 5,403 s each on 16 vCPUs (AMD EPYC, Intel Xeon).", "HSE06 single point, 4 runs (172 atoms): 706 to 1,193 s each on 16 vCPUs (AMD EPYC, Intel Xeon)."]}